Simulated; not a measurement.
{"formula": "SrAuSn2", "space_group": "P2_1/m", "property": "relaxed structure and formation energy", "method": {"name": "r²SCAN", "program": "dft", "known_error": "On alloys and other crystals with few anions or none in our tests, it missed measured formation enthalpies by 0.05 eV per atom and volumes by 1.5% on average. Its competing phases and elements may have used any of our builds. Put on one zero, their energies agreed within 0.13 meV per atom in nine of ten, but about one magnetic run in fifty ended in another state."}, "notes": ["A learned potential took the relaxation's first steps, and DFT finished it. No distortion of lower symmetry was looked for, except any that an order of spins or orbitals brings, so the crystal may be unstable against one.", "The values with spin–orbit coupling rest on a further run, with no atom moved. All the others leave it out.", "The hull is built from a list of measured and predicted phases of these elements, in the same method. Most of those were relaxed by a learned potential and then loosely by DFT, which in a few left the potential's cell as it was.", "In our tests the cohesive energies of 22 transition metals missed by 0.4 eV per atom on average, and a compound carries its elements' errors in proportion.", "The states at the Fermi level are averaged over about 0.1 eV.", "A label such as Sn1 counts that element's sites, in the structure's order.", "The formation energy is relative to fcc Sr (ferromagnetic in r²SCAN, unlike the real metal; the moments lower that metal by about 8 meV per Sr atom), fcc Au and grey Sn.", "r²SCAN puts grey tin, the reference for Sn, about 0.1 eV per atom too far below white tin, the metal (against the real difference in Mehl et al., arXiv:2010.07168). So a metal's formation energy can be about 0.1 eV too high for each Sn atom, as our fit to measured intermetallics also finds, with a wide scatter. That changes its energy above the hull only where elemental Sn is a competing phase."], "structure": {"cell": {"a": 4.707, "b": 4.609, "c": 10.36, "beta": 101.76}, "sites": [["Sr", "2e", 0.1271, 0.25, 0.2173], ["Au", "2e", 0.3494, 0.25, 0.6617], ["Sn", "2e", 0.3967, 0.25, 0.9243], ["Sn", "2e", 0.7632, 0.25, 0.4997]], "relaxed_in": "r²SCAN", "before_relaxation": {"source": "a calculated one from the Alexandria database", "space_group": "P2_1/m", "cell": {"a": 4.692, "b": 4.632, "c": 10.51, "beta": 100.53}, "sites": [["Sr", "2e", 0.133, 0.25, 0.2207], ["Au", "2e", 0.3471, 0.25, 0.6678], ["Sn", "2e", 0.3762, 0.25, 0.9282], ["Sn", "2e", 0.7632, 0.25, 0.5004]]}}, "values": {"formation_energy_eV_per_atom": -0.605, "energy_above_hull_meV_per_atom": 6, "cohesive_energy_eV_per_atom": 3.54, "band_gap_eV": 0.0, "states_at_fermi_level_per_eV_per_atom": 0.3, "unenhanced_sommerfeld_coefficient_mJ_per_K2_per_mol_of_atoms": 0.7, "density_g_per_cm3": 7.88, "volume_Å3_per_atom": 27.51, "magnetic_order": "none", "formation_energy_with_spin_orbit_eV_per_atom": -0.614, "band_gap_with_spin_orbit_eV": 0.0, "states_at_fermi_level_with_spin_orbit_per_eV_per_atom": 0.3, "dimensions_of_bonding": 3, "is_polar": false, "nearest_neighbours_Å": {"Au–Sn": 2.68, "Sr–Au": 3.42}, "neighbours": {"Sr": "4 Au (2 at 3.42 and 2 at 3.61 Å) and 9 Sn at 3.47 to 3.74 Å [1 more Sn at 4.10 Å]", "Au": "5 Sn at 2.68 to 2.92 Å and 4 Sr (2 at 3.42 and 2 at 3.61 Å)", "Sn1": "1 Au at 2.68 Å, 2 Sn at 2.84 Å and 5 Sr (2 at 3.47, 1 at 3.52 and 2 at 3.72 Å) [1 more Sr at 4.10 Å]", "Sn2": "4 Au (1 at 2.82, 2 at 2.83 and 1 at 2.92 Å), 4 Sn (2 at 3.21 and 2 at 3.38 Å) and 4 Sr (3 at 3.68 and 1 at 3.74 Å) [distorted cuboctahedron]"}, "lowest_mixture_of_other_formulas": [{"formula": "SrAuSn", "space_group": "Pnma", "share_of_atoms": 0.75, "formation_energy_eV_per_atom": -0.815, "structure_is_from": "the Materials Project"}, {"formula": "Sn", "share_of_atoms": 0.25}], "energy_above_that_mixture_meV_per_atom": 6}, "notes_on_the_results": {"notes": ["Another structure of this formula, one built by analogy with a form of SrCuSn₂, in space group Cmcm, lies 4 meV per atom above the crystal, which counts as a tie, and has nearly the same volume.", "The relaxed crystal is itself among the listed phases, one from Alexandria.", "No moments survive from a start with parallel spins."]}, "run_times": {"relaxation_and_ground_state": ["The learned potential PET-MAD, first guess at the structure, which DFT may not use (8 atoms): 11 s on 4 vCPUs (AMD EPYC).", "r²SCAN single point, 2 runs (8 atoms): 11 s (40 k-points, spin-polarised) and 11 s (168 k-points, light settings) on 4 vCPUs (AMD EPYC).", "r²SCAN single point, 2 runs (8 atoms): 9 s (168 k-points, spin-polarised, light settings) and 15 s (420 k-points) on 16 vCPUs (AMD EPYC).", "r²SCAN relaxation (8 atoms, 168 k-points, 7 steps): 17 s on 16 vCPUs (AMD EPYC).", "r²SCAN single point with band energies (8 atoms, 210 k-points, bands at 306 k-points): 15 s on 16 vCPUs (AMD EPYC).", "r²SCAN single point with density of states (8 atoms, 96 k-points, 768-point k-mesh for the density of states): 13 s on 16 vCPUs (AMD EPYC).", "r²SCAN+SOC single point with density of states (8 atoms, 96 k-points, 768-point k-mesh for the density of states): 37 s on 16 vCPUs (AMD EPYC).", "Together these used 30 vCPU-minutes."]}}